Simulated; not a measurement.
{"formula": "Sr3Pd2Ag2Ge4", "space_group": "Immm", "property": "optical response and colour of a metal", "method": {"name": "r²SCAN", "program": "dft", "known_error": "In our tests on 21 metals, its reflectance near 633 nm missed the measured one by 4 percentage points in the median, but by 19 to 28 in copper, TiN and AuAl₂, and in an earlier test by 38 in VN."}, "notes": ["The spectrum is that of independent particles, without local fields or spin–orbit coupling. The free electrons' damping isn't calculated, but taken as 0.1 eV. The transitions between bands are smeared by 0.1 eV, and their lifetimes, which would smooth peaks and dips, are left out.", "A reflectance is a flat surface's at normal incidence, and the colour is that of its mirror reflection in daylight. They and ε are means over polarisations. The film is free-standing and has that mean ε, and the sunlight is AM1.5G. The sphere is far smaller than the wavelength, and a value for a range is a mean over photon energy.", "The lowest plasmon is taken as the first energy at which ε₁ rises through zero with an ε₂ under 2, or under 5 if that zero is sharp. The strongest peak of energy loss can lie far higher. Over 8 eV ε₁ often grazes zero, so the plasmon can be many eV wide, and another zero could have counted. Its energy hasn't been tested against measurement."], "structure": {"cell": {"a": 4.467, "b": 4.508, "c": 25.143}, "sites": [["Sr", "2a", 0, 0, 0], ["Sr", "4j", 0.5, 0, 0.35], ["Pd", "4i", 0, 0, 0.2494], ["Ag", "4j", 0.5, 0, 0.0997], ["Ge", "4i", 0, 0, 0.4513], ["Ge", "4j", 0.5, 0, 0.2039]], "relaxed_in": "r²SCAN", "starting_structure": "a calculated one from the Open Quantum Materials Database"}, "values": {"unscreened_plasma_energy_of_free_electrons_eV": 3.85, "least_unscreened_plasma_energy_over_polarisations_eV": 2.11, "polarisation_of_plasmon_and_onset": "along a", "lowest_plasmon_eV": 12.4, "interband_onset_eV": null, "reflectance_percent": {"450 nm": 43, "550 nm": 49, "633 nm": 45, "650 nm": 46}, "permittivity_at_633_nm": {"ε1": -4.5, "ε2": 11}, "interband_ε2": {"0.5 eV": 22, "0.75 eV": 20, "1 eV": 17, "1.25 eV": 26, "1.5 eV": 20, "2 eV": 10, "3 eV": 6.3, "5 eV": 8.2}, "plasmonic_quality_−ε1/ε2_at_633_nm": 0.43, "colour_CIELAB": {"L*": 74, "a*": -3, "b*": 5, "C*": 6}, "sunlight_absorbed_by_an_opaque_piece_percent": 46, "daylight_through_a_10_nm_film_percent": 45, "width_of_hyperbolic_range_eV": 0.22, "absorption_of_a_small_sphere_in_water_um2_per_um3": {"400 to 700 nm": 27, "700 to 1350 nm": 11}, "mean_interband_ε2_from_800_to_2500_nm": 21}, "ground_state": {"method": "r²SCAN", "program": "dft", "energy_above_hull_meV_per_atom": 28, "magnetic_order": "none"}, "notes_on_the_results": {"notes": ["The free electrons' plasma energy is 3.85 eV (4.5 along a, 4.4 along b and 2.1 along c). The plasmon is given for light polarised along a, where the crystal conducts best. That polarisation's ε₁ first rises through zero at 1.78 eV, but with an ε₂ of 3.4 that is too damped to count as a plasmon. With such a loss a zero counts only if its width is under a fifth of its energy, and this one's width is 0.51 eV. The lowest zero that is sharp, or has little loss, is the plasmon at 12.40 eV. By axis, the lowest plasmons are: none under 8 eV (a zero at 1.78 eV is too damped) along a, none under 8 eV (a zero at 1.06 eV is too damped) along b and 3.15 eV (a zero at 0.44 eV is too damped) along c.", "Up to 8 eV, the mean ε₂ of the transitions between bands has local peaks of 27 at 1.3 eV and 8.2 at 5.0 eV. For light polarised along a, the ε₂ of the transitions between bands is already over 1 at 0.3 eV, the lowest energy that is looked at, so no onset is given. A clear window, in which it stays under 1 just above the plasmon, is looked for only where the plasmon lies under 5 eV.", "At 633 nm, by axis, ε is 2.4 + 3.1i along a, −2.1 + 12i along b and −14 + 16i along c. Depending on the polarisation, it reflects 16% along a, 50% along b and 71% along c, a contrast of 55 points.", "Between 0.5 and 5 eV, a small sphere of it in water absorbs with its most prominent peak at 3.00 eV, where its cross-section for each volume is 45 μm² per μm³ and ε is −1.5 + 3.5i for the polarisation that absorbs most. By 5 eV that cross-section has risen further, to 55. The sphere's plasmon needs ε₁ near −3.5 and a small ε₂.", "From 2.04 eV to 2.26 eV the crystal is hyperbolic: ε₁ is negative for one polarisation and positive for another, and in both larger in size than ε₂. The loss matters least at 2.19 eV, where ε is 5.7 + 4.5i along a, −2.2 + 11i along b and −12 + 9.7i along c. Its lower end is set by the negative ε₁, and just beyond it ε is −14 + 14i along c. Its upper end is set by the positive ε₁, and just beyond it ε is 5.7 + 5.8i along a."]}, "run_times": {"this_property": ["r²SCAN single point with independent-particle optics (11 atoms, 240 k-points, 181 bands, k·p interpolation between the k-points): 2.9 min on 4 vCPUs (AMD EPYC)."]}}